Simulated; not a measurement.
{"formula": "Ti3VMo4", "space_group": "Immm", "property": "Bader charges", "method": {"name": "r²SCAN, with Bader's analysis of the density", "program": "our DFT code", "known_error": "In our tests on over 100 crystals, our DFT code's and VASP's mean charges of an element differed by 0.01 e in the median, and by about 0.3 e at most, in perchlorates, where our DFT code's match a calculation with all the electrons."}, "notes": ["Sites are numbered by element in the order of the structure's list, and are given only where an element's atoms differ by 0.05 e or more.", "A Bader charge is not an oxidation state: in a salt it's usually smaller, and in an alloy it also counts how the atoms share the space.", "Our own script averages the atoms' charges, and gives any maximum of the density on a bond between two like atoms of a non-metal or metalloid to those atoms.", "Electrons between the atoms, as in an electride, count as an atom's unless the density has a maximum there."], "structure": {"cell": {"a": 3.14, "b": 4.623, "c": 17.035}, "sites": [["Ti", "2a", 0, 0, 0], ["Ti", "4i", 0, 0, 0.2492], ["V", "2c", 0.5, 0.5, 0], ["Mo", "4j", 0.5, 0, 0.1243], ["Mo", "4j", 0.5, 0, 0.3798]], "relaxed_in": "r²SCAN", "starting_structure": "a calculated one from the Alexandria database"}, "values": {"mean_charges_e": {"Ti": 0.97, "V": 0.38, "Mo": -0.82}, "charges_of_unlike_sites_e": {"Ti1": 1.07, "Ti2": 0.92, "Mo1": -0.87, "Mo2": -0.78}, "mean_basin_volumes_Å3": {"Ti": 11.1, "V": 12.5, "Mo": 19.5}}, "ground_state": {"method": "r²SCAN", "program": "our DFT code", "energy_above_hull_meV_per_atom": 57, "magnetic_order": "none"}, "run_times": {"this_property": ["Our DFT code, r²SCAN single point with Bader charges (8 atoms, 768 k-points): 79 s on 4 vCPUs (Intel Xeon)."]}}